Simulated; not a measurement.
{"formula": "NbRu2Cu", "space_group": "P4/mmm", "property": "Mössbauer parameters", "of": {"nucleus": "99Ru"}, "method": {"name": "r²SCAN", "program": "dft", "known_error": "In our tests its isomer shifts missed 11 measured ones by 0.06 mm/s on average, of a range of 1.9."}, "notes": ["The parameters are for atoms at rest. Velocities are for the γ ray of 89.4 keV. The coupling is eQVzz, for the excited level's tabulated quadrupole moment Q of +231 mb (Stone, IAEA, INDC(NDS)-0833, 2021).", "The hyperfine field rests on the calculated magnetic order, leaves out its orbital and dipolar parts, which can be as large, and isn't given as a value. In our tests on two oxides, with parallel spins, it was 0.9 and 2.9 times the measured one.", "The isomer shift is against Ru metal, from the density at the nucleus by a straight line that is fitted to the measured shifts of 11 sites. Four of those are complex ions, which we calculated in salts of our own choice. We haven't compared this nucleus's calculated couplings with measured ones.", "The gradients are those of the magnetic state, whose order, uneven filling of the orbitals or slight distortion can give a site a gradient or an asymmetry that the structure's symmetry forbids.", "Where the asymmetry is near 1, the signs and Vzz's axis say little."], "caution": "The crystal's structure or ground state is in some doubt; see the notes after the results.", "values": {"sites": {"Ru": {"isomer_shift_mm_per_s": -0.08, "quadrupole_coupling_mm_per_s": -0.37, "Vzz_1e21_V_per_m2": -4.72, "asymmetry": 0.84, "Vzz_axis": "at right angles to c", "contact_hyperfine_field_T": null}}}, "structure": {"cell": {"a": 3.94, "c": 3.614}, "sites": [["Nb", "1a", 0, 0, 0], ["Ru", "2e", 0, 0.5, 0.5], ["Cu", "1c", 0.5, 0.5, 0]], "relaxed_in": "r²SCAN", "starting_structure": "a calculated one from the Alexandria database"}, "ground_state": {"method": "r²SCAN", "program": "dft", "energy_above_hull_meV_per_atom": 87, "magnetic_order": "ferromagnetic"}, "notes_on_the_results": {"notes": ["At Ru the calculation gives a contact hyperfine field of −9.9 T, counted as positive along the crystal's net spin moment.", "By Löwdin's projections, Ru's d orbitals hold 7.38 electrons, and dxy + dx²−y² − (dxz + dyz)/2 − dz² is −0.01, with z along the axis of Vzz. These counts move charge from anions to cations, so they compare only between sites with like neighbours, and to about 0.03 electron. A positive imbalance makes Vzz more positive, but uneven p orbitals, which aren't counted, often outweigh it.", "The remaining notes are on the crystal's structure and ground state.", "DFT often gives a metal weak moments that the real one lacks, so this one's may not be real.", "The ground state leaves out spin–orbit coupling, which is strong on Ru, and can change or remove the moments, and with them the order and any gap."]}, "run_times": {"this_property": ["r²SCAN single point with electric field gradients, 2 runs (4 atoms, spin-polarised): 36 s (6,750 k-points) and 97 s (17,248 k-points) on 16 vCPUs (AMD EPYC).", "r²SCAN single point (4 atoms, 3,718 k-points, spin-polarised): 2.1 min on 4 vCPUs (Intel Xeon).", "Together these used 44 vCPU-minutes."]}}